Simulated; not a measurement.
{"material": "amorphous Fe₇₁Hf₁₄Co₉Si₆", "nominal_atomic_percent": {"Co": 9.0, "Fe": 71.0, "Hf": 14.0, "Si": 6.0}, "how_its_cells_were_made": "The learned potential PET-OMat-S 1.0 cooled 4 melts of about 100 atoms (starting temperature 1900 to 2100 K) at 21 to 23 K/ps, with its pressure corrected to DFT's, to 45% of their starting temperature, and then to 300 K in a few ps. VASP, in r²SCAN at one k-point, with collinear spin from a ferromagnetic start, then relaxed each glass's atoms and volume at 0 K. So fast a quench leaves more disorder than a real glass has, and the composition may really crystallise or unmix.", "cell": "Number 2 of 4. One cell's values scatter about the glass's.", "atoms_in_the_cell": {"Co": 10, "Fe": 72, "Hf": 14, "Si": 6}, "structure": {"method": "A learned potential's quench, relaxed in r²SCAN by VASP.", "cubic_cell_side_angstrom": 11.015, "positions_angstrom": {"Co": [[8.27, 3.13, 3.86], [0.87, 3.57, 5.48], [10.16, 6.39, 1.76], [10.17, 6.75, 8.67], [7.51, 5.57, 4.43], [3.24, 8.1, 8.75], [1.72, 8.42, 4.71], [10.89, 5.28, 7.03], [1.53, 5.3, 1.51], [9.37, 3.84, 5.65]], "Fe": [[10.09, 0.4, 7.34], [7.06, 2.54, 8.42], [7.53, 9.32, 2.9], [9.89, 10.48, 9.73], [8.31, 1.75, 6.25], [4.32, 5.49, 6.99], [8.07, 7.66, 1.21], [1.15, 7.97, 7.21], [10.6, 7.69, 5.49], [1.93, 4.23, 10.37], [8.58, 0.55, 3.47], [1.74, 6.01, 8.56], [10.72, 2.74, 7.23], [2.31, 9.65, 2.29], [3.4, 1.24, 7.68], [7.36, 1.17, 10.81], [6.37, 1.81, 4.12], [4.05, 5.16, 9.44], [9.06, 10.6, 1.1], [2.62, 10.03, 6.54], [2.03, 2.15, 4.01], [5.28, 0.97, 9.21], [8.47, 4.87, 2.09], [6.54, 0.41, 2.08], [9.26, 1.94, 8.95], [6.75, 5.31, 0.57], [7.82, 8.1, 9.54], [5.0, 10.01, 7.01], [0.84, 6.63, 3.37], [5.78, 1.36, 6.63], [8.31, 3.54, 10.54], [6.01, 10.58, 4.57], [9.76, 8.89, 7.83], [5.31, 7.41, 8.06], [3.53, 3.28, 5.78], [2.19, 3.66, 7.84], [4.67, 1.88, 1.02], [1.71, 10.84, 4.31], [10.04, 5.69, 4.52], [4.76, 3.29, 8.04], [8.92, 2.23, 1.82], [1.45, 1.25, 6.38], [10.09, 1.5, 0.04], [6.71, 2.87, 1.49], [6.24, 6.7, 2.53], [7.02, 8.66, 7.26], [0.32, 6.14, 10.67], [2.55, 4.49, 3.46], [1.13, 7.84, 1.21], [0.98, 10.24, 8.25], [0.7, 10.11, 0.22], [5.77, 3.25, 10.31], [3.08, 8.96, 0.17], [3.72, 0.54, 2.82], [4.36, 2.87, 3.45], [3.87, 0.84, 5.26], [2.23, 2.81, 1.51], [5.46, 9.46, 9.36], [4.86, 10.64, 0.36], [3.12, 10.52, 9.34], [3.49, 2.46, 10.02], [10.49, 1.26, 4.89], [10.78, 4.23, 9.21], [5.21, 9.2, 2.37], [0.18, 9.97, 5.88], [10.57, 3.91, 0.54], [2.73, 6.61, 10.85], [3.58, 7.8, 6.25], [4.61, 5.34, 4.46], [1.02, 8.3, 9.68], [8.89, 5.92, 10.59], [8.75, 4.16, 7.9]], "Hf": [[0.47, 0.88, 2.16], [7.6, 10.84, 8.35], [5.31, 7.45, 0.02], [1.04, 1.6, 9.45], [4.24, 4.58, 1.19], [6.48, 3.92, 6.0], [5.97, 7.79, 4.98], [10.92, 3.78, 3.11], [8.4, 6.58, 6.59], [8.54, 9.82, 5.46], [3.41, 7.17, 2.87], [6.7, 5.36, 8.9], [10.52, 9.14, 3.03], [1.99, 5.8, 5.66]], "Si": [[2.68, 0.52, 0.53], [9.98, 8.28, 10.96], [6.25, 4.3, 3.17], [3.8, 9.53, 4.39], [6.98, 9.67, 0.34], [8.57, 7.35, 3.63]]}}, "density": {"method": "The volume that VASP's r²SCAN gave after the learned potential's quench.", "known_error": "Against 31 measured amorphous metals it was 3% high on average, and its root-mean-square error in a change was 9%.", "g_per_cm3": 9.04}}